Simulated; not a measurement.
{"material": "ZrZn on InAlAs₂(110)", "family": "metallic compounds on III–V and II–VI semiconductors", "design": {"semiconductor": "InAlAs2", "face": "(110)", "contact": "ZrZn"}, "name": "ZrZn on InAlAs₂(110)", "semiconductor": "InAlAs2", "semiconductor_face": "(110)", "contact": "ZrZn", "contact_structure": "relaxed from COD 1540230", "contact_space_group": "Pm-3m", "spin": "none, so any magnetic order is left out", "terminating_element": null, "segregated_element": null, "method": "Periodic cells of alternating semiconductor and contact, each with two interfaces and its own orientation of the contact, which takes the strain. The learned potential PET-MAD chose each cell's endings and arrangement. Our DFT code then relaxed all but the semiconductor's middle in r²SCAN (PAW, 480 eV). A barrier joins r²SCAN's Fermi level to the bulk's HSE06 band edges through the electrostatic potential in that middle, with spin–orbit coupling in the valence edge. It and the interface energy are means of the cell's two interfaces. The interface energy is against the bulk semiconductor and the strained contact, whose strain energy is the learned potential's, at the chemical potentials given, which are in the middle of any range that is left free, and against the pure element for any added atoms. That with no reservoir has each cell at the potentials that favour it least, of those that the two crystals allow with the difference between the two mixed elements held as given. A relaxation has settled once its forces are under 0.12 eV/Å and the next step promises under 0.03 eV, or once they are under 0.35 eV/Å and two steps have gained under 0.03 eV.", "check_against_measurements": {"summary": "This method failed its comparison with measurements on such contacts. Against 47 published barriers of cleanly laid contacts on III–V crystals, nearly all pure metals and two on an antimony-covered face, it was 0.30 eV off (root mean square), and 0.19 eV too low on average. The difference between two contacts on one crystal was 0.22 eV off, which is worse than the 0.17 eV of predicting none, though the difference between two semiconductors under one metal did beat that. These compounds, the ordered alloys and interface energies are unchecked. So these values are this method's, and aren't known to be a real contact's.", "properties": {}}, "notes": ["arsenic's chemical potential is against its layers as r²SCAN relaxed them, which lie much further apart than in grey arsenic", "every interface is clean and at 0 K; the search lets the outer 3 to 4 Å of each crystal mix, which for a reactive metal can take up most or all of the contact, as that may be only 11 Å thick", "the search is short and can miss the lowest arrangement, and the barriers have no image lowering or band bending", "the k-mesh is shifted to leave out the zone's centre, so states at a band's very edge aren't sampled; a negative barrier means that the Fermi level lies in the band, and its size is rough", "VASP supplied the band edges' small steps from the k-mesh to the true extrema, and the spin–orbit shift", "the two mixed elements' chemical potentials differ as the energies of formation of InAs and AlAs do, or as nearly as the contact allows", "InAlAs₂ is an ordered crystal, which stands for the alloy with equal parts"], "caution": "Some of these results are doubtful; see the notes after them.", "electron_barrier_eV": 0.31, "hole_barrier_eV": 1.05, "hse06_band_gap_eV": 1.36, "interface_energy_J_per_m2": 0.1, "interface_energy_with_no_reservoir_J_per_m2": 0.49, "values_are": "means over the cells", "cells_without_a_result": 0, "barrier_standard_error_eV": 0.08, "barrier_standard_error_is": "from these cells' scatter", "chemical_potentials_against_the_elements_eV": {"In": -0.37, "Al": -0.85, "As": -0.37, "Zr": -0.33, "Zn": -0.33}, "cells": [{"contact_face": "(110)", "contact_strains_percent": [2.5, 2.1], "area_angstrom2": 49.0, "formula": "Al10As25In12Zn16Zr18", "electron_barrier_eV": 0.16, "hole_barrier_eV": 1.2, "interface_energy_J_per_m2": 0.06, "rough_electron_barriers_at_the_semiconductors_upper_and_lower_faces_from_the_field_in_its_middle_eV": [0.07, 0.25], "k_mesh": [4, 4, 1], "largest_force_eV_per_angstrom": 0.109, "relaxation_settled": true, "thickest_mixed_layer_angstrom": 1.8, "contact_atoms": 34, "contact_atoms_over_3.6_angstrom_from_the_semiconductors": 15, "structure_from_the_learned_potential": {"lattice_angstrom": [[0.0, 5.901, 0.0], [-8.311, 0.0, 0.0], [3.493, -0.405, 37.294]], "species": ["Zn", "Zn", "Zr", "Zr", "Zn", "Zr", "Zn", "As", "As", "Zn", "Zr", "Zr", "Zr", "In", "As", "In", "As", "Al", "Al", "As", "As", "As", "As", "In", "In", "Al", "As", "Al", "As", "As", "As", "In", "In", "Al", "As", "Al", "As", "As", "As", "In", "In", "Al", "As", "Al", "As", "As", "As", "In", "In", "Al", "As", "As", "Al", "In", "In", "As", "As", "Zr", "Zr", "As", "Zn", "Zr", "Zn", "Zr", "Zr", "Zn", "Zn", "Zr", "Zn", "Zr", "Zr", "Zr", "Zn", "Zn", "Zn", "Zr", "Zr", "Zr", "Zn", "Zn", "Zn"], "cartesian_positions_angstrom": [[-4.288, 0.377, -14.606], [-1.318, 2.951, -14.344], [-6.996, 1.552, -14.389], [-4.183, 3.264, -14.354], [-7.021, 4.446, -14.181], [-1.531, 5.897, -13.987], [-5.716, 3.008, -12.201], [-7.841, 0.188, -12.114], [-2.951, 1.689, -12.308], [-2.847, 4.211, -12.16], [-5.118, 0.043, -11.956], [-0.214, 3.106, -11.696], [-1.711, 6.045, -10.403], [-6.094, 2.776, -9.598], [-4.205, 4.849, -9.485], [-2.234, 2.972, -9.383], [-8.302, 4.377, -9.109], [-8.266, 5.92, -7.229], [-4.206, 5.892, -7.239], [-2.107, 1.272, -7.33], [-6.213, 1.408, -7.326], [-4.156, 4.554, -5.194], [0.0, 4.554, -5.194], [-6.233, 2.951, -5.194], [-2.078, 2.951, -5.194], [-4.156, 0.0, -3.117], [-6.233, 1.348, -3.117], [0.0, 0.0, -3.117], [-2.078, 1.348, -3.117], [-4.156, 4.554, -1.039], [0.0, 4.554, -1.039], [-6.233, 2.951, -1.039], [-2.078, 2.951, -1.039], [-4.156, 0.0, 1.039], [-6.233, 1.348, 1.039], [0.0, 0.0, 1.039], [-2.078, 1.348, 1.039], [-4.156, 4.554, 3.117], [0.0, 4.554, 3.117], [-6.233, 2.951, 3.117], [-2.078, 2.951, 3.117], [-4.156, 0.0, 5.194], [-6.233, 1.348, 5.194], [0.0, 0.0, 5.194], [-2.078, 1.348, 5.194], [-4.158, 4.542, 7.289], [-8.311, 4.582, 7.316], [-2.062, 2.973, 7.233], [-6.254, 2.968, 7.236], [-4.128, 5.914, 9.334], [-6.244, 1.306, 9.311], [-2.08, 1.382, 9.332], [-0.049, 5.872, 9.433], [-6.105, 3.008, 11.222], [-2.231, 2.77, 11.538], [-4.08, 4.853, 11.579], [-8.271, 4.561, 11.598], [-6.133, 4.815, 13.661], [-3.502, 0.852, 13.744], [-6.064, 1.768, 13.685], [-0.789, 5.626, 13.787], [-0.344, 2.69, 13.852], [-3.068, 3.849, 13.961], [-4.834, 2.883, 15.976], [-7.524, 0.939, 16.097], [-2.051, 2.036, 16.096], [-7.552, 3.972, 16.077], [-1.952, 5.006, 16.169], [-4.754, 5.754, 16.107], [-0.634, 3.042, 18.377], [-6.247, 4.99, 18.386], [-3.507, 1.009, 18.387], [-0.697, 0.135, 18.475], [-6.177, 2.085, 18.318], [-3.497, 3.931, 18.26], [-7.521, 1.216, 20.619], [-4.833, 3.112, 20.644], [-2.17, 4.871, 20.602], [-7.572, 4.215, 20.836], [-4.919, 0.078, 20.74], [-2.049, 1.927, 20.596]]}, "structure_relaxed_in_r2scan": {"lattice_angstrom": [[0.0, 5.901, 0.0], [-8.311, 0.0, 0.0], [3.376, -0.338, 37.318]], "species": ["Zn", "Zn", "Zr", "Zr", "Zn", "Zr", "Zn", "As", "As", "Zn", "Zr", "Zr", "Zr", "In", "As", "In", "As", "Al", "Al", "As", "As", "As", "As", "In", "In", "Al", "As", "Al", "As", "As", "As", "In", "In", "Al", "As", "Al", "As", "As", "As", "In", "In", "Al", "As", "Al", "As", "As", "As", "In", "In", "Al", "As", "As", "Al", "In", "In", "As", "As", "Zr", "Zr", "As", "Zn", "Zr", "Zn", "Zr", "Zr", "Zn", "Zn", "Zr", "Zn", "Zr", "Zr", "Zr", "Zn", "Zn", "Zn", "Zr", "Zr", "Zr", "Zn", "Zn", "Zn"], "cartesian_positions_angstrom": [[-4.2, 0.256, -14.562], [-1.281, 3.068, -14.407], [-6.944, 1.598, -14.388], [-4.142, 3.144, -14.325], [-6.967, 4.514, -14.178], [-1.492, 6.06, -13.935], [-5.8, 3.118, -12.234], [-7.812, 0.265, -12.1], [-2.899, 1.817, -12.172], [-2.902, 4.35, -12.227], [-5.093, 0.214, -11.947], [-0.332, 3.135, -11.793], [-1.629, 6.058, -10.399], [-6.123, 2.701, -9.653], [-4.216, 4.806, -9.486], [-2.242, 2.967, -9.359], [-8.284, 4.358, -9.127], [-8.293, 5.904, -7.253], [-4.229, 5.881, -7.271], [-2.128, 1.278, -7.289], [-6.24, 1.4, -7.322], [-4.156, 4.554, -5.194], [0.0, 4.554, -5.194], [-6.233, 2.951, -5.194], [-2.078, 2.951, -5.194], [-4.156, 0.0, -3.117], [-6.233, 1.348, -3.117], [0.0, 0.0, -3.117], [-2.078, 1.348, -3.117], [-4.156, 4.554, -1.039], [0.0, 4.554, -1.039], [-6.233, 2.951, -1.039], [-2.078, 2.951, -1.039], [-4.156, 0.0, 1.039], [-6.233, 1.348, 1.039], [0.0, 0.0, 1.039], [-2.078, 1.348, 1.039], [-4.156, 4.554, 3.117], [0.0, 4.554, 3.117], [-6.233, 2.951, 3.117], [-2.078, 2.951, 3.117], [-4.156, 0.0, 5.194], [-6.233, 1.348, 5.194], [0.0, 0.0, 5.194], [-2.078, 1.348, 5.194], [-4.155, 4.532, 7.272], [-8.31, 4.569, 7.306], [-2.062, 2.953, 7.263], [-6.249, 2.956, 7.259], [-4.129, 5.871, 9.354], [-6.23, 1.284, 9.304], [-2.077, 1.338, 9.321], [-0.029, 5.848, 9.446], [-6.089, 2.934, 11.262], [-2.222, 2.711, 11.543], [-4.052, 4.789, 11.571], [-8.28, 4.497, 11.558], [-6.132, 4.737, 13.632], [-3.376, 0.783, 13.772], [-5.938, 1.673, 13.74], [-0.721, 5.515, 13.729], [-0.287, 2.553, 13.824], [-2.987, 3.788, 13.995], [-4.848, 2.925, 15.959], [-7.493, 0.94, 16.074], [-2.029, 2.122, 16.081], [-7.563, 3.953, 16.038], [-1.914, 5.088, 16.14], [-4.746, 5.764, 16.101], [-0.654, 3.127, 18.39], [-6.304, 5.065, 18.375], [-3.558, 1.078, 18.36], [-0.749, 0.249, 18.473], [-6.224, 2.153, 18.329], [-3.507, 4.019, 18.223], [-7.561, 1.272, 20.654], [-4.841, 3.255, 20.61], [-2.177, 4.948, 20.613], [-7.609, 4.261, 20.917], [-4.953, 0.196, 20.744], [-2.086, 1.972, 20.582]]}}, {"contact_face": "(111)", "contact_strains_percent": [2.1, 0.5], "area_angstrom2": 98.1, "formula": "Al21As49In21Zn30Zr36", "electron_barrier_eV": 0.25, "hole_barrier_eV": 1.11, "interface_energy_J_per_m2": 0.07, "k_mesh": [4, 2, 1], "largest_force_eV_per_angstrom": 0.092, "relaxation_settled": true, "thickest_mixed_layer_angstrom": 1.8, "contact_atoms": 66, "contact_atoms_over_3.6_angstrom_from_the_semiconductors": 37, "structure_from_the_learned_potential": {"lattice_angstrom": [[-8.311, 0.0, 0.0], [-4.156, -11.803, 0.0], [-2.154, 2.483, 35.963]], "species": ["Zn", "Zn", "Zn", "Zn", "Zn", "Zr", "Zr", "Zr", "Zr", "Zr", "Zn", "Zn", "Zn", "Zn", "Zn", "Zr", "Zr", "As", "Zr", "Zr", "Zr", "As", "Al", "As", "As", "Zr", "In", "As", "As", "As", "In", "In", "As", "In", "Al", "Al", "As", "Al", "As", "Al", "As", "As", "As", "As", "As", "As", "In", "In", "In", "In", "Al", "As", "Al", "As", "Al", "As", "Al", "As", "As", "As", "As", "As", "In", "In", "In", "In", "Al", "As", "Al", "As", "Al", "As", "Al", "As", "As", "As", "As", "As", "In", "In", "In", "In", "Al", "As", "Al", "As", "Al", "As", "Al", "As", "As", "As", "As", "As", "In", "In", "In", "In", "Al", "Al", "Al", "As", "Al", "As", "As", "As", "In", "As", "As", "As", "As", "As", "Zr", "Zr", "Zr", "Zr", "Zr", "Zn", "Zn", "Zn", "Zn", "Zn", "Zr", "Zr", "Zr", "Zr", "Zr", "Zn", "Zn", "Zn", "Zn", "Zn", "Zr", "Zr", "Zr", "Zr", "Zr", "Zn", "Zn", "Zn", "Zn", "Zn", "Zr", "Zr", "Zr", "Zr", "Zr", "Zn", "Zn", "Zn", "Zn", "Zn", "Zr", "Zr", "Zr", "Zr", "Zr"], "cartesian_positions_angstrom": [[-3.91, -0.738, -15.049], [-3.924, -5.516, -15.133], [-8.227, -7.947, -15.1], [-7.997, -3.241, -14.924], [-4.128, -10.304, -14.956], [-5.437, -7.79, -14.561], [-5.184, -3.135, -14.363], [-9.636, -10.32, -14.291], [-1.217, -1.006, -14.138], [-9.553, -5.552, -14.196], [-6.739, -10.282, -13.571], [-6.779, -1.098, -13.336], [-11.01, -7.998, -13.431], [-6.686, -5.259, -13.299], [-2.774, -2.974, -12.948], [-4.207, -0.4, -12.003], [-8.238, -8.103, -12.032], [-5.646, -7.257, -12.051], [-3.515, -5.604, -11.893], [-8.273, -2.956, -11.842], [-4.33, -11.261, -11.811], [-10.239, -10.132, -11.609], [-5.322, -3.427, -11.616], [-8.928, -5.518, -11.543], [-6.697, -10.325, -11.089], [-6.53, -5.61, -10.198], [-2.494, -3.168, -9.825], [-8.666, -1.206, -9.633], [-4.275, -1.208, -9.389], [-3.942, -6.943, -9.321], [-10.353, -8.808, -9.307], [-6.462, -2.628, -9.247], [-8.095, -7.493, -9.015], [-5.832, -8.839, -9.042], [-8.325, -0.134, -7.341], [-4.177, -0.008, -7.28], [-6.246, -4.572, -7.379], [-8.383, -5.844, -7.208], [-2.049, -4.386, -7.393], [-4.03, -5.797, -7.169], [-10.438, -10.491, -7.312], [-6.184, -10.57, -7.166], [-8.311, -7.249, -5.194], [-4.156, -7.249, -5.194], [-4.156, -1.348, -5.194], [-8.311, -1.348, -5.194], [-10.389, -8.852, -5.194], [-6.233, -8.852, -5.194], [-6.233, -2.951, -5.194], [-2.078, -2.951, -5.194], [-8.311, -5.901, -3.117], [-10.389, -10.455, -3.117], [-4.156, -5.901, -3.117], [-6.233, -10.455, -3.117], [-4.156, 0.0, -3.117], [-6.233, -4.554, -3.117], [0.0, 0.0, -3.117], [-2.078, -4.554, -3.117], [-8.311, -7.249, -1.039], [-4.156, -7.249, -1.039], [-4.156, -1.348, -1.039], [-8.311, -1.348, -1.039], [-10.389, -8.852, -1.039], [-6.233, -8.852, -1.039], [-6.233, -2.951, -1.039], [-2.078, -2.951, -1.039], [-8.311, -5.901, 1.039], [-10.389, -10.455, 1.039], [-4.156, -5.901, 1.039], [-6.233, -10.455, 1.039], [-4.156, 0.0, 1.039], [-6.233, -4.554, 1.039], [0.0, 0.0, 1.039], [-2.078, -4.554, 1.039], [-8.311, -7.249, 3.117], [-4.156, -7.249, 3.117], [-4.156, -1.348, 3.117], [-8.311, -1.348, 3.117], [-10.389, -8.852, 3.117], [-6.233, -8.852, 3.117], [-6.233, -2.951, 3.117], [-2.078, -2.951, 3.117], [-8.311, -5.901, 5.194], [-10.389, -10.455, 5.194], [-4.156, -5.901, 5.194], [-6.233, -10.455, 5.194], [-4.156, 0.0, 5.194], [-6.233, -4.554, 5.194], [0.0, 0.0, 5.194], [-2.078, -4.554, 5.194], [-4.166, -1.395, 7.237], [-8.278, -7.268, 7.271], [-4.164, -7.295, 7.264], [-8.326, -1.291, 7.288], [-2.049, -2.894, 7.196], [-10.364, -8.845, 7.273], [-6.292, -2.94, 7.281], [-6.231, -8.909, 7.32], [-4.192, 0.07, 9.19], [-4.256, -5.789, 9.178], [-8.2, -5.909, 9.313], [-2.046, -4.666, 9.22], [-8.287, 0.068, 9.359], [-10.366, -10.41, 9.353], [-6.25, -4.389, 9.471], [-6.32, -10.369, 9.626], [-2.208, -2.82, 11.062], [-8.017, -1.726, 11.171], [-8.513, -7.445, 11.255], [-4.383, -1.082, 11.399], [-4.555, -6.457, 11.533], [-3.902, -10.037, 11.898], [-1.795, -0.073, 12.039], [-9.553, -9.963, 11.948], [-5.913, -3.246, 11.979], [-6.157, -8.522, 11.935], [-10.378, -5.629, 12.061], [-7.54, -5.45, 13.01], [-7.224, -0.423, 13.224], [-3.246, -8.005, 13.296], [-3.228, -3.314, 13.467], [-7.385, -10.149, 13.69], [-8.72, -2.953, 13.703], [-4.597, -0.75, 14.172], [-4.771, -5.612, 14.092], [-8.845, -7.739, 14.105], [-4.645, -10.195, 14.497], [-1.892, -0.835, 15.035], [-10.263, -5.257, 14.952], [-6.152, -7.906, 14.999], [-10.085, -10.153, 15.059], [-6.071, -3.118, 14.953], [-3.392, -3.067, 16.166], [-7.406, -0.79, 16.046], [-7.449, -10.231, 16.352], [-3.277, -7.738, 16.092], [-7.521, -5.417, 15.873], [-4.725, -0.747, 17.069], [-4.633, -10.179, 17.17], [-8.829, -7.774, 16.911], [-4.797, -5.419, 16.908], [-8.921, -3.095, 16.704], [-10.294, -5.417, 17.902], [-6.19, -3.096, 17.945], [-1.885, -0.748, 18.013], [-10.236, -10.165, 17.985], [-6.083, -7.793, 17.921], [-3.432, -3.1, 18.946], [-7.428, -0.691, 18.859], [-7.452, -10.116, 19.069], [-3.342, -7.82, 18.88], [-7.544, -5.461, 18.653], [-8.911, -7.784, 19.693], [-4.78, -5.504, 19.739], [-8.954, -3.058, 19.718], [-4.615, -0.685, 19.889], [-4.738, -10.149, 19.88]]}, "structure_relaxed_in_r2scan": {"lattice_angstrom": [[-8.311, 0.0, 0.0], [-4.156, -11.803, 0.0], [-2.074, 2.46, 35.987]], "species": ["Zn", "Zn", "Zn", "Zn", "Zn", "Zr", "Zr", "Zr", "Zr", "Zr", "Zn", "Zn", "Zn", "Zn", "Zn", "Zr", "Zr", "As", "Zr", "Zr", "Zr", "As", "Al", "As", "As", "Zr", "In", "As", "As", "As", "In", "In", "As", "In", "Al", "Al", "As", "Al", "As", "Al", "As", "As", "As", "As", "As", "As", "In", "In", "In", "In", "Al", "As", "Al", "As", "Al", "As", "Al", "As", "As", "As", "As", "As", "In", "In", "In", "In", "Al", "As", "Al", "As", "Al", "As", "Al", "As", "As", "As", "As", "As", "In", "In", "In", "In", "Al", "As", "Al", "As", "Al", "As", "Al", "As", "As", "As", "As", "As", "In", "In", "In", "In", "Al", "Al", "Al", "As", "Al", "As", "As", "As", "In", "As", "As", "As", "As", "As", "Zr", "Zr", "Zr", "Zr", "Zr", "Zn", "Zn", "Zn", "Zn", "Zn", "Zr", "Zr", "Zr", "Zr", "Zr", "Zn", "Zn", "Zn", "Zn", "Zn", "Zr", "Zr", "Zr", "Zr", "Zr", "Zn", "Zn", "Zn", "Zn", "Zn", "Zr", "Zr", "Zr", "Zr", "Zr", "Zn", "Zn", "Zn", "Zn", "Zn", "Zr", "Zr", "Zr", "Zr", "Zr"], "cartesian_positions_angstrom": [[-3.961, -0.724, -15.047], [-3.891, -5.524, -15.193], [-8.304, -7.876, -15.088], [-7.982, -3.174, -14.913], [-4.212, -10.286, -14.929], [-5.498, -7.717, -14.582], [-5.151, -3.212, -14.352], [-9.71, -10.264, -14.286], [-1.27, -0.979, -14.101], [-9.57, -5.422, -14.148], [-6.722, -10.228, -13.594], [-6.743, -1.153, -13.294], [-11.006, -7.912, -13.482], [-6.706, -5.289, -13.304], [-2.801, -2.928, -12.894], [-4.288, -0.345, -12.012], [-8.186, -8.095, -12.009], [-5.612, -7.281, -12.041], [-3.594, -5.528, -11.893], [-8.301, -2.956, -11.856], [-4.286, -11.272, -11.819], [-10.248, -10.014, -11.632], [-5.328, -3.346, -11.606], [-8.906, -5.521, -11.546], [-6.68, -10.368, -11.134], [-6.536, -5.596, -10.225], [-2.562, -3.215, -9.84], [-8.712, -1.223, -9.614], [-4.284, -1.193, -9.395], [-3.903, -6.934, -9.335], [-10.328, -8.8, -9.282], [-6.48, -2.605, -9.224], [-8.058, -7.522, -8.998], [-5.786, -8.843, -9.105], [-8.325, -0.137, -7.357], [-4.162, 0.01, -7.287], [-6.237, -4.564, -7.368], [-8.372, -5.861, -7.227], [-2.036, -4.388, -7.382], [-4.023, -5.801, -7.183], [-10.438, -10.497, -7.289], [-6.17, -10.551, -7.174], [-8.311, -7.249, -5.194], [-4.156, -7.249, -5.194], [-4.156, -1.348, -5.194], [-8.311, -1.348, -5.194], [-10.389, -8.852, -5.194], [-6.233, -8.852, -5.194], [-6.233, -2.951, -5.194], [-2.078, -2.951, -5.194], [-8.311, -5.901, -3.117], [-10.389, -10.455, -3.117], [-4.156, -5.901, -3.117], [-6.233, -10.455, -3.117], [-4.156, 0.0, -3.117], [-6.233, -4.554, -3.117], [0.0, 0.0, -3.117], [-2.078, -4.554, -3.117], [-8.311, -7.249, -1.039], [-4.156, -7.249, -1.039], [-4.156, -1.348, -1.039], [-8.311, -1.348, -1.039], [-10.389, -8.852, -1.039], [-6.233, -8.852, -1.039], [-6.233, -2.951, -1.039], [-2.078, -2.951, -1.039], [-8.311, -5.901, 1.039], [-10.389, -10.455, 1.039], [-4.156, -5.901, 1.039], [-6.233, -10.455, 1.039], [-4.156, 0.0, 1.039], [-6.233, -4.554, 1.039], [0.0, 0.0, 1.039], [-2.078, -4.554, 1.039], [-8.311, -7.249, 3.117], [-4.156, -7.249, 3.117], [-4.156, -1.348, 3.117], [-8.311, -1.348, 3.117], [-10.389, -8.852, 3.117], [-6.233, -8.852, 3.117], [-6.233, -2.951, 3.117], [-2.078, -2.951, 3.117], [-8.311, -5.901, 5.194], [-10.389, -10.455, 5.194], [-4.156, -5.901, 5.194], [-6.233, -10.455, 5.194], [-4.156, 0.0, 5.194], [-6.233, -4.554, 5.194], [0.0, 0.0, 5.194], [-2.078, -4.554, 5.194], [-4.169, -1.393, 7.244], [-8.277, -7.257, 7.259], [-4.185, -7.31, 7.235], [-8.336, -1.261, 7.317], [-2.042, -2.894, 7.221], [-10.368, -8.823, 7.255], [-6.306, -2.921, 7.275], [-6.253, -8.928, 7.341], [-4.245, 0.056, 9.22], [-4.232, -5.822, 9.166], [-8.178, -5.91, 9.327], [-2.038, -4.675, 9.218], [-8.297, 0.07, 9.466], [-10.389, -10.371, 9.307], [-6.215, -4.41, 9.418], [-6.375, -10.358, 9.642], [-2.41, -2.744, 10.967], [-8.075, -1.824, 11.189], [-8.52, -7.426, 11.24], [-4.673, -0.913, 11.523], [-4.551, -6.49, 11.512], [-3.924, -10.077, 11.918], [-1.851, -0.123, 12.038], [-9.548, -9.948, 11.91], [-5.925, -3.288, 11.941], [-6.185, -8.518, 11.996], [-10.393, -5.58, 12.039], [-7.508, -5.494, 12.935], [-7.206, -0.446, 13.184], [-3.24, -8.028, 13.252], [-3.226, -3.281, 13.436], [-7.397, -10.159, 13.717], [-8.677, -2.971, 13.67], [-4.585, -0.735, 14.236], [-4.77, -5.589, 14.049], [-8.853, -7.731, 14.069], [-4.619, -10.225, 14.504], [-1.859, -0.84, 15.05], [-10.25, -5.257, 14.941], [-6.158, -7.924, 14.997], [-10.044, -10.134, 15.072], [-6.008, -3.136, 14.993], [-3.306, -3.076, 16.194], [-7.401, -0.796, 16.061], [-7.393, -10.237, 16.391], [-3.266, -7.746, 16.07], [-7.502, -5.452, 15.866], [-4.707, -0.77, 17.083], [-4.577, -10.193, 17.206], [-8.795, -7.801, 16.904], [-4.779, -5.409, 16.888], [-8.865, -3.127, 16.714], [-10.274, -5.438, 17.922], [-6.171, -3.094, 17.968], [-1.86, -0.751, 18.035], [-10.198, -10.175, 18.0], [-6.031, -7.795, 17.927], [-3.431, -3.132, 18.996], [-7.409, -0.673, 18.892], [-7.404, -10.08, 19.105], [-3.305, -7.85, 18.884], [-7.519, -5.475, 18.654], [-8.883, -7.78, 19.701], [-4.765, -5.556, 19.741], [-8.944, -3.045, 19.718], [-4.544, -0.651, 19.876], [-4.714, -10.122, 19.934]]}}, {"contact_face": "(100)", "contact_strains_percent": [2.3, -3.5], "area_angstrom2": 98.1, "formula": "Al23As53In24Zn36Zr46", "electron_barrier_eV": 0.53, "hole_barrier_eV": 0.83, "interface_energy_J_per_m2": 0.18, "rough_electron_barriers_at_the_semiconductors_upper_and_lower_faces_from_the_field_in_its_middle_eV": [0.64, 0.43], "depth_of_the_deepest_atom_whose_bonding_differs_from_the_bulks_angstrom": 4.2, "k_mesh": [4, 4, 1], "largest_force_eV_per_angstrom": 0.063, "relaxation_settled": true, "thickest_mixed_layer_angstrom": 1.4, "contact_atoms": 82, "contact_atoms_over_3.6_angstrom_from_the_semiconductors": 52, "structure_from_the_learned_potential": {"lattice_angstrom": [[8.311, 5.901, 0.0], [-8.311, 5.901, 0.0], [-2.105, 0.054, 41.054]], "species": ["Zn", "Zn", "Zn", "Zn", "Zn", "Zn", "Zn", "Zn", "Zn", "Zr", "Zr", "Zr", "Zr", "Zr", "Zr", "Zr", "Zr", "Zr", "As", "As", "As", "As", "As", "As", "As", "In", "In", "In", "Al", "As", "Al", "Al", "Al", "As", "As", "As", "As", "In", "In", "As", "As", "In", "In", "Al", "Al", "Al", "Al", "As", "As", "As", "As", "As", "As", "As", "As", "In", "In", "In", "In", "Al", "As", "Al", "As", "Al", "As", "Al", "As", "As", "As", "As", "As", "In", "In", "In", "In", "Al", "As", "Al", "As", "Al", "As", "Al", "As", "As", "As", "As", "As", "In", "In", "In", "In", "Al", "As", "Al", "As", "Al", "As", "Al", "As", "As", "As", "As", "As", "In", "In", "In", "In", "Al", "Al", "In", "Al", "As", "Zr", "As", "As", "As", "As", "As", "As", "Zr", "Zr", "Zr", "Zr", "Zr", "Zr", "Zr", "Zr", "Zr", "Zn", "Zn", "Zn", "Zn", "Zn", "Zn", "Zn", "Zn", "Zn", "Zr", "Zr", "Zr", "Zr", "Zr", "Zr", "Zr", "Zr", "Zr", "Zn", "Zn", "Zn", "Zn", "Zn", "Zn", "Zn", "Zn", "Zn", "Zr", "Zr", "Zr", "Zr", "Zr", "Zr", "Zr", "Zr", "Zr", "Zn", "Zn", "Zn", "Zn", "Zn", "Zn", "Zn", "Zn", "Zn", "Zr", "Zr", "Zr", "Zr", "Zr", "Zr", "Zr", "Zr", "Zr"], "cartesian_positions_angstrom": [[-3.596, 5.867, -17.251], [0.032, 11.1, -17.241], [-0.853, 3.922, -17.216], [1.883, 1.988, -17.263], [-1.746, 8.547, -17.205], [3.727, 4.678, -17.168], [1.104, 6.589, -17.13], [5.467, 7.226, -17.078], [2.956, 9.014, -17.046], [-4.136, 8.235, -15.631], [-5.989, 5.606, -15.527], [-1.32, 6.266, -15.484], [-0.33, 1.609, -15.467], [1.362, 4.287, -15.438], [6.106, 4.868, -15.41], [0.477, 8.852, -15.33], [-2.938, 3.716, -15.24], [3.243, 6.653, -15.026], [2.93, 9.216, -14.329], [5.692, 7.193, -14.132], [-3.714, 6.108, -13.892], [0.134, 11.142, -13.806], [0.775, 6.565, -13.704], [-0.794, 3.962, -13.651], [3.793, 4.288, -13.593], [1.892, 2.144, -13.464], [-1.979, 8.539, -13.392], [2.553, 7.63, -11.985], [-0.341, 5.529, -11.698], [6.211, 7.076, -11.572], [4.288, 5.571, -11.471], [-0.011, 11.73, -11.374], [-4.067, 6.05, -11.363], [-1.991, 7.292, -11.132], [-6.247, 7.128, -11.11], [-0.009, 4.546, -9.437], [-4.12, 4.518, -9.417], [2.055, 8.858, -9.53], [-2.082, 2.869, -9.482], [-0.001, 10.46, -9.283], [4.136, 4.522, -9.273], [2.047, 2.99, -9.212], [-2.047, 8.904, -9.101], [0.018, 5.89, -7.302], [-4.152, 5.84, -7.295], [4.143, 5.948, -7.247], [0.001, 11.824, -7.233], [2.067, 7.293, -7.364], [6.238, 7.269, -7.309], [-6.215, 7.215, -7.231], [-2.081, 7.173, -7.191], [-4.156, 4.554, -5.194], [0.0, 10.455, -5.194], [0.0, 4.554, -5.194], [4.156, 4.554, -5.194], [2.078, 8.852, -5.194], [-2.078, 8.852, -5.194], [-2.078, 2.951, -5.194], [2.078, 2.951, -5.194], [-4.156, 5.901, -3.117], [2.078, 7.249, -3.117], [8.311, 5.901, -3.117], [-2.078, 7.249, -3.117], [0.0, 5.901, -3.117], [6.233, 7.249, -3.117], [4.156, 5.901, -3.117], [-6.233, 7.249, -3.117], [-4.156, 4.554, -1.039], [0.0, 10.455, -1.039], [0.0, 4.554, -1.039], [4.156, 4.554, -1.039], [2.078, 8.852, -1.039], [-2.078, 8.852, -1.039], [-2.078, 2.951, -1.039], [2.078, 2.951, -1.039], [-4.156, 5.901, 1.039], [2.078, 7.249, 1.039], [8.311, 5.901, 1.039], [-2.078, 7.249, 1.039], [0.0, 5.901, 1.039], [6.233, 7.249, 1.039], [4.156, 5.901, 1.039], [-6.233, 7.249, 1.039], [-4.156, 4.554, 3.117], [0.0, 10.455, 3.117], [0.0, 4.554, 3.117], [4.156, 4.554, 3.117], [2.078, 8.852, 3.117], [-2.078, 8.852, 3.117], [-2.078, 2.951, 3.117], [2.078, 2.951, 3.117], [-4.156, 5.901, 5.194], [2.078, 7.249, 5.194], [8.311, 5.901, 5.194], [-2.078, 7.249, 5.194], [0.0, 5.901, 5.194], [6.233, 7.249, 5.194], [4.156, 5.901, 5.194], [-6.233, 7.249, 5.194], [-4.079, 4.409, 7.117], [4.1, 4.514, 7.251], [-0.021, 4.576, 7.294], [-0.005, 10.567, 7.332], [-1.998, 8.901, 7.226], [2.022, 8.882, 7.337], [1.901, 2.727, 7.506], [-2.025, 2.737, 7.45], [4.691, 6.412, 8.734], [-3.725, 5.564, 9.179], [-0.361, 0.861, 9.156], [0.243, 5.92, 9.384], [2.65, 7.532, 9.544], [-4.258, 8.954, 9.635], [-1.998, 7.313, 9.599], [-5.668, 6.391, 10.412], [5.808, 5.158, 10.554], [1.881, 4.213, 10.626], [-2.645, 3.887, 10.772], [0.564, 9.207, 11.076], [3.077, 9.632, 11.652], [1.342, 6.81, 11.92], [0.188, 11.635, 11.98], [-1.772, 8.91, 12.093], [-0.375, 4.225, 12.111], [-3.318, 6.311, 12.105], [5.771, 7.43, 12.1], [3.833, 4.887, 12.434], [2.237, 2.22, 12.435], [3.446, 7.449, 13.67], [-1.002, 6.594, 13.702], [0.825, 9.208, 13.698], [-0.247, 1.986, 13.818], [-5.69, 5.726, 13.8], [-3.029, 3.933, 13.749], [6.315, 5.251, 13.953], [-3.816, 8.552, 14.03], [1.591, 4.614, 14.065], [5.759, 7.575, 15.476], [-0.761, 4.295, 15.491], [1.211, 6.94, 15.478], [0.343, 11.493, 15.456], [2.128, 2.283, 15.603], [3.958, 5.011, 15.607], [3.057, 9.514, 15.511], [-3.396, 6.221, 15.476], [-1.453, 8.841, 15.513], [3.491, 7.296, 17.23], [-2.996, 3.947, 17.235], [-1.108, 6.573, 17.195], [6.348, 5.284, 17.144], [-0.232, 1.977, 17.156], [1.584, 4.623, 17.163], [0.786, 9.25, 17.221], [-5.696, 5.888, 17.211], [-3.807, 8.545, 17.149], [5.808, 7.526, 18.871], [-0.671, 4.252, 18.865], [1.187, 6.912, 18.825], [0.296, 11.538, 18.882], [2.138, 2.329, 18.861], [3.977, 4.931, 18.843], [3.051, 9.554, 18.913], [-3.403, 6.284, 18.868], [-1.541, 8.917, 18.865], [3.475, 7.242, 20.5], [-2.964, 3.962, 20.542], [-1.087, 6.61, 20.499], [6.274, 5.257, 20.579], [-0.218, 1.983, 20.577], [1.643, 4.646, 20.495], [0.753, 9.208, 20.529], [-5.695, 5.94, 20.571], [-3.825, 8.59, 20.559], [5.741, 7.56, 22.225], [-0.654, 4.317, 22.195], [1.199, 6.925, 22.194], [0.298, 11.466, 22.235], [2.132, 2.354, 22.17], [3.915, 4.983, 22.217], [3.051, 9.529, 22.248], [-3.352, 6.281, 22.211], [-1.504, 8.874, 22.268]]}, "structure_relaxed_in_r2scan": {"lattice_angstrom": [[8.311, 5.901, 0.0], [-8.311, 5.901, 0.0], [-2.099, 0.032, 41.047]], "species": ["Zn", "Zn", "Zn", "Zn", "Zn", "Zn", "Zn", "Zn", "Zn", "Zr", "Zr", "Zr", "Zr", "Zr", "Zr", "Zr", "Zr", "Zr", "As", "As", "As", "As", "As", "As", "As", "In", "In", "In", "Al", "As", "Al", "Al", "Al", "As", "As", "As", "As", "In", "In", "As", "As", "In", "In", "Al", "Al", "Al", "Al", "As", "As", "As", "As", "As", "As", "As", "As", "In", "In", "In", "In", "Al", "As", "Al", "As", "Al", "As", "Al", "As", "As", "As", "As", "As", "In", "In", "In", "In", "Al", "As", "Al", "As", "Al", "As", "Al", "As", "As", "As", "As", "As", "In", "In", "In", "In", "Al", "As", "Al", "As", "Al", "As", "Al", "As", "As", "As", "As", "As", "In", "In", "In", "In", "Al", "Al", "In", "Al", "As", "Zr", "As", "As", "As", "As", "As", "As", "Zr", "Zr", "Zr", "Zr", "Zr", "Zr", "Zr", "Zr", "Zr", "Zn", "Zn", "Zn", "Zn", "Zn", "Zn", "Zn", "Zn", "Zn", "Zr", "Zr", "Zr", "Zr", "Zr", "Zr", "Zr", "Zr", "Zr", "Zn", "Zn", "Zn", "Zn", "Zn", "Zn", "Zn", "Zn", "Zn", "Zr", "Zr", "Zr", "Zr", "Zr", "Zr", "Zr", "Zr", "Zr", "Zn", "Zn", "Zn", "Zn", "Zn", "Zn", "Zn", "Zn", "Zn", "Zr", "Zr", "Zr", "Zr", "Zr", "Zr", "Zr", "Zr", "Zr"], "cartesian_positions_angstrom": [[-3.602, 5.865, -17.238], [-0.003, 11.103, -17.237], [-0.835, 3.931, -17.209], [1.89, 1.994, -17.3], [-1.756, 8.563, -17.19], [3.74, 4.723, -17.163], [1.131, 6.6, -17.112], [5.469, 7.203, -17.049], [2.93, 9.013, -17.007], [-4.169, 8.222, -15.644], [-6.005, 5.606, -15.508], [-1.302, 6.238, -15.503], [-0.279, 1.669, -15.514], [1.45, 4.304, -15.443], [6.058, 4.849, -15.397], [0.421, 8.814, -15.267], [-2.91, 3.69, -15.201], [3.26, 6.66, -14.984], [2.926, 9.222, -14.314], [5.733, 7.181, -14.194], [-3.689, 6.095, -13.942], [0.122, 11.172, -13.88], [0.776, 6.527, -13.676], [-0.687, 3.929, -13.652], [3.83, 4.276, -13.566], [1.925, 2.149, -13.444], [-1.998, 8.518, -13.374], [2.556, 7.681, -11.988], [-0.341, 5.514, -11.675], [6.246, 7.15, -11.552], [4.306, 5.659, -11.522], [-0.035, 11.746, -11.415], [-4.08, 6.025, -11.381], [-2.007, 7.257, -11.126], [-6.256, 7.093, -11.112], [-0.011, 4.545, -9.408], [-4.127, 4.504, -9.405], [2.034, 8.856, -9.518], [-2.076, 2.865, -9.439], [-0.014, 10.461, -9.31], [4.136, 4.552, -9.313], [2.063, 2.994, -9.235], [-2.071, 8.915, -9.125], [0.019, 5.9, -7.294], [-4.154, 5.852, -7.303], [4.138, 5.934, -7.262], [-0.004, 11.819, -7.254], [2.069, 7.296, -7.354], [6.232, 7.26, -7.283], [-6.221, 7.224, -7.235], [-2.084, 7.192, -7.198], [-4.156, 4.554, -5.194], [0.0, 10.455, -5.194], [0.0, 4.554, -5.194], [4.156, 4.554, -5.194], [2.078, 8.852, -5.194], [-2.078, 8.852, -5.194], [-2.078, 2.951, -5.194], [2.078, 2.951, -5.194], [-4.156, 5.901, -3.117], [2.078, 7.249, -3.117], [8.311, 5.901, -3.117], [-2.078, 7.249, -3.117], [0.0, 5.901, -3.117], [6.233, 7.249, -3.117], [4.156, 5.901, -3.117], [-6.233, 7.249, -3.117], [-4.156, 4.554, -1.039], [0.0, 10.455, -1.039], [0.0, 4.554, -1.039], [4.156, 4.554, -1.039], [2.078, 8.852, -1.039], [-2.078, 8.852, -1.039], [-2.078, 2.951, -1.039], [2.078, 2.951, -1.039], [-4.156, 5.901, 1.039], [2.078, 7.249, 1.039], [8.311, 5.901, 1.039], [-2.078, 7.249, 1.039], [0.0, 5.901, 1.039], [6.233, 7.249, 1.039], [4.156, 5.901, 1.039], [-6.233, 7.249, 1.039], [-4.156, 4.554, 3.117], [0.0, 10.455, 3.117], [0.0, 4.554, 3.117], [4.156, 4.554, 3.117], [2.078, 8.852, 3.117], [-2.078, 8.852, 3.117], [-2.078, 2.951, 3.117], [2.078, 2.951, 3.117], [-4.156, 5.901, 5.194], [2.078, 7.249, 5.194], [8.311, 5.901, 5.194], [-2.078, 7.249, 5.194], [0.0, 5.901, 5.194], [6.233, 7.249, 5.194], [4.156, 5.901, 5.194], [-6.233, 7.249, 5.194], [-4.089, 4.408, 7.114], [4.09, 4.503, 7.266], [-0.056, 4.566, 7.285], [-0.0, 10.558, 7.32], [-2.022, 8.928, 7.2], [2.013, 8.882, 7.318], [1.886, 2.731, 7.524], [-2.069, 2.695, 7.495], [4.652, 6.388, 8.776], [-3.83, 5.652, 9.135], [-0.304, 0.887, 9.137], [0.118, 5.888, 9.396], [2.569, 7.499, 9.506], [-4.348, 8.888, 9.693], [-2.062, 7.374, 9.533], [-5.703, 6.369, 10.514], [5.889, 5.196, 10.575], [1.86, 4.206, 10.674], [-2.684, 3.869, 10.757], [0.546, 9.205, 11.052], [3.064, 9.536, 11.646], [1.29, 6.811, 11.935], [0.206, 11.632, 11.97], [-1.769, 8.861, 12.099], [-0.435, 4.234, 12.09], [-3.296, 6.262, 12.072], [5.825, 7.478, 12.144], [3.876, 4.942, 12.389], [2.303, 2.274, 12.466], [3.445, 7.429, 13.655], [-0.997, 6.589, 13.696], [0.824, 9.2, 13.68], [-0.194, 1.993, 13.814], [-5.681, 5.707, 13.769], [-3.04, 3.92, 13.78], [6.343, 5.222, 13.962], [-3.755, 8.572, 14.03], [1.58, 4.645, 14.051], [5.766, 7.562, 15.494], [-0.75, 4.29, 15.489], [1.223, 6.947, 15.509], [0.36, 11.493, 15.457], [2.142, 2.296, 15.576], [3.961, 5.01, 15.565], [3.047, 9.503, 15.514], [-3.411, 6.232, 15.444], [-1.423, 8.829, 15.536], [3.494, 7.282, 17.246], [-2.986, 3.962, 17.22], [-1.122, 6.549, 17.198], [6.347, 5.259, 17.126], [-0.204, 1.982, 17.138], [1.595, 4.616, 17.153], [0.789, 9.252, 17.257], [-5.693, 5.886, 17.199], [-3.798, 8.54, 17.119], [5.829, 7.524, 18.855], [-0.663, 4.232, 18.865], [1.175, 6.896, 18.83], [0.293, 11.555, 18.873], [2.153, 2.325, 18.856], [3.978, 4.919, 18.823], [3.073, 9.556, 18.911], [-3.412, 6.283, 18.858], [-1.562, 8.907, 18.874], [3.482, 7.234, 20.464], [-2.958, 3.968, 20.554], [-1.1, 6.589, 20.498], [6.283, 5.245, 20.566], [-0.199, 1.977, 20.593], [1.647, 4.637, 20.498], [0.754, 9.22, 20.486], [-5.705, 5.921, 20.574], [-3.824, 8.573, 20.562], [5.743, 7.552, 22.187], [-0.637, 4.318, 22.19], [1.209, 6.947, 22.171], [0.288, 11.446, 22.24], [2.138, 2.346, 22.162], [3.927, 4.969, 22.179], [3.039, 9.514, 22.261], [-3.364, 6.285, 22.205], [-1.499, 8.866, 22.271]]}}, {"contact_face": "(100)", "contact_strains_percent": [2.4, -3.6], "area_angstrom2": 98.1, "formula": "Al22As51In24Zn36Zr47", "electron_barrier_eV": 0.29, "hole_barrier_eV": 1.07, "interface_energy_J_per_m2": 0.11, "depth_of_the_deepest_atom_whose_bonding_differs_from_the_bulks_angstrom": 4.1, "k_mesh": [4, 2, 1], "largest_force_eV_per_angstrom": 0.104, "relaxation_settled": true, "thickest_mixed_layer_angstrom": 3.3, "contact_atoms": 83, "contact_atoms_over_3.6_angstrom_from_the_semiconductors": 50, "structure_from_the_learned_potential": {"lattice_angstrom": [[4.156, 5.901, 0.0], [-12.467, 5.901, 0.0], [-1.973, 0.256, 40.353]], "species": ["Zn", "Zn", "Zn", "Zn", "Zn", "Zn", "Zn", "Zn", "Zn", "Al", "Zr", "Zr", "Zr", "Zr", "Zr", "Zr", "Zr", "Zr", "As", "As", "As", "As", "Al", "As", "Zr", "As", "In", "As", "Zr", "As", "In", "In", "In", "Al", "As", "Al", "Al", "Al", "As", "As", "As", "As", "As", "As", "As", "In", "In", "In", "In", "Al", "As", "Al", "As", "Al", "As", "Al", "As", "As", "As", "As", "As", "In", "In", "In", "In", "Al", "As", "Al", "As", "Al", "As", "Al", "As", "As", "As", "As", "As", "In", "In", "In", "In", "Al", "As", "Al", "As", "Al", "As", "Al", "As", "As", "As", "As", "As", "In", "In", "In", "In", "Al", "Al", "As", "Al", "Al", "As", "As", "As", "In", "In", "In", "As", "Zr", "As", "As", "In", "As", "As", "As", "As", "Zr", "Zr", "Zr", "Zr", "Zr", "Zr", "Zr", "Zr", "Zr", "Zn", "Zn", "Zn", "Zn", "Zn", "Zn", "Zn", "Zn", "Zn", "Zr", "Zr", "Zr", "Zr", "Zr", "Zr", "Zr", "Zr", "Zr", "Zn", "Zn", "Zn", "Zn", "Zn", "Zn", "Zn", "Zn", "Zn", "Zr", "Zr", "Zr", "Zr", "Zr", "Zr", "Zr", "Zr", "Zr", "Zn", "Zn", "Zn", "Zn", "Zn", "Zn", "Zn", "Zn", "Zn", "Zr", "Zr", "Zr", "Zr", "Zr", "Zr", "Zr", "Zr", "Zr"], "cartesian_positions_angstrom": [[-6.276, 8.959, -14.38], [-3.1, 5.044, -14.312], [-2.91, 8.308, -14.452], [-10.075, 5.939, -14.266], [-6.74, 5.342, -14.354], [-9.683, 9.554, -14.114], [-0.204, 4.445, -14.094], [0.393, 7.083, -14.068], [-0.974, 0.56, -14.026], [-1.948, 2.827, -12.848], [-8.107, 7.463, -12.912], [0.851, 2.161, -12.68], [-4.848, 6.891, -12.928], [-4.858, 3.595, -12.836], [-7.779, 10.574, -12.229], [-8.625, 4.114, -12.3], [1.583, 5.092, -11.779], [-1.597, 5.607, -11.763], [-9.992, 6.287, -11.546], [-2.687, 8.083, -11.775], [-3.62, 1.612, -11.296], [-6.457, 8.396, -11.036], [-6.667, 5.8, -10.953], [-4.242, 5.221, -10.818], [-1.171, 1.996, -10.152], [-8.977, 11.083, -9.774], [-10.518, 8.649, -9.811], [-0.389, 4.591, -9.433], [-4.314, 7.607, -9.599], [-7.865, 4.404, -9.269], [-5.427, 2.819, -9.416], [-2.931, 3.986, -8.565], [-6.519, 9.939, -8.682], [-4.079, 5.93, -7.09], [-10.335, 7.34, -7.446], [-0.009, 5.873, -7.305], [-8.33, 11.824, -7.328], [-8.212, 5.925, -7.302], [-6.108, 7.29, -7.381], [-2.079, 7.285, -7.269], [-2.097, 1.406, -7.43], [-8.311, 4.554, -5.194], [-4.156, 4.554, -5.194], [-8.311, 10.455, -5.194], [0.0, 4.554, -5.194], [-6.233, 8.852, -5.194], [-6.233, 2.951, -5.194], [2.078, 2.951, -5.194], [-2.078, 2.951, -5.194], [-8.311, 5.901, -3.117], [-6.233, 7.249, -3.117], [-4.156, 5.901, -3.117], [-2.078, 7.249, -3.117], [4.156, 5.901, -3.117], [-10.389, 7.249, -3.117], [0.0, 5.901, -3.117], [-2.078, 1.348, -3.117], [-8.311, 4.554, -1.039], [-4.156, 4.554, -1.039], [-8.311, 10.455, -1.039], [0.0, 4.554, -1.039], [-6.233, 8.852, -1.039], [-6.233, 2.951, -1.039], [2.078, 2.951, -1.039], [-2.078, 2.951, -1.039], [-8.311, 5.901, 1.039], [-6.233, 7.249, 1.039], [-4.156, 5.901, 1.039], [-2.078, 7.249, 1.039], [4.156, 5.901, 1.039], [-10.389, 7.249, 1.039], [0.0, 5.901, 1.039], [-2.078, 1.348, 1.039], [-8.311, 4.554, 3.117], [-4.156, 4.554, 3.117], [-8.311, 10.455, 3.117], [0.0, 4.554, 3.117], [-6.233, 8.852, 3.117], [-6.233, 2.951, 3.117], [2.078, 2.951, 3.117], [-2.078, 2.951, 3.117], [-8.311, 5.901, 5.194], [-6.233, 7.249, 5.194], [-4.156, 5.901, 5.194], [-2.078, 7.249, 5.194], [4.156, 5.901, 5.194], [-10.389, 7.249, 5.194], [0.0, 5.901, 5.194], [-2.078, 1.348, 5.194], [-8.337, 4.432, 7.135], [-0.033, 4.555, 7.309], [-4.149, 4.588, 7.345], [-8.291, 10.51, 7.336], [-2.103, 2.948, 7.249], [-10.385, 8.907, 7.269], [-2.026, 8.827, 7.269], [-6.31, 8.798, 7.285], [-8.373, 5.85, 9.079], [-0.049, 5.868, 9.41], [-2.104, 1.281, 9.315], [-8.233, 11.87, 9.435], [-4.121, 5.959, 9.439], [-6.307, 7.165, 9.41], [-2.052, 7.332, 9.437], [-10.312, 7.401, 9.452], [-5.224, 10.016, 10.925], [-6.44, 3.496, 11.149], [-2.206, 3.086, 11.154], [-0.108, 4.58, 11.586], [-7.682, 8.022, 11.588], [-8.245, 10.588, 11.578], [-4.136, 4.812, 11.687], [1.758, 2.752, 11.848], [-5.357, 8.11, 12.85], [-8.713, 5.937, 12.864], [1.803, 7.069, 13.13], [-1.858, 7.623, 13.198], [3.017, 4.888, 13.986], [-0.292, 5.756, 14.093], [-3.942, 3.147, 14.015], [-6.455, 10.34, 14.134], [-3.396, 9.637, 14.112], [-3.86, 6.278, 14.18], [-0.412, 2.644, 14.092], [-10.002, 7.65, 14.528], [-6.999, 7.038, 14.652], [-2.126, 4.416, 15.744], [-5.555, 4.873, 15.846], [1.712, 7.045, 15.809], [-1.791, 7.761, 15.843], [-12.019, 6.314, 15.897], [1.163, 3.93, 15.912], [-8.241, 9.154, 16.08], [-5.039, 8.457, 16.121], [-8.757, 5.54, 16.189], [-6.45, 10.32, 17.784], [-6.844, 7.003, 17.791], [-7.23, 3.726, 17.72], [2.834, 5.124, 17.73], [-10.078, 7.673, 17.71], [-0.344, 5.79, 17.513], [-0.737, 2.523, 17.546], [-3.618, 6.36, 17.514], [-3.967, 3.101, 17.463], [-8.685, 5.687, 19.412], [-4.941, 8.372, 19.367], [-5.33, 5.068, 19.307], [-11.987, 6.433, 19.39], [-8.287, 9.002, 19.42], [1.483, 7.106, 19.266], [0.998, 3.755, 19.342], [-1.669, 7.694, 19.229], [-2.195, 4.441, 19.217], [-6.412, 10.309, 21.046], [-6.769, 7.032, 21.075], [-7.195, 3.803, 21.031], [2.784, 5.087, 21.062], [-10.089, 7.652, 21.056], [-0.367, 5.717, 20.936], [-0.878, 2.464, 21.016], [-3.488, 6.46, 20.95], [-4.025, 3.13, 20.923], [-8.668, 5.7, 22.697], [-4.9, 8.44, 22.691], [-5.19, 5.081, 22.699], [-12.022, 6.389, 22.721], [-8.289, 9.043, 22.709], [1.384, 7.109, 22.698], [0.936, 3.7, 22.688], [-1.573, 7.746, 22.669], [-2.299, 4.4, 22.695], [-6.398, 10.348, 24.323], [-6.813, 7.071, 24.322], [-7.065, 3.851, 24.333], [2.694, 5.071, 24.419], [-10.127, 7.696, 24.364], [-0.413, 5.639, 24.299], [-0.903, 2.396, 24.484], [-3.454, 6.567, 24.33], [-3.984, 3.06, 24.605]]}, "structure_relaxed_in_r2scan": {"lattice_angstrom": [[4.156, 5.901, 0.0], [-12.467, 5.901, 0.0], [-2.033, 0.273, 40.37]], "species": ["Zn", "Zn", "Zn", "Zn", "Zn", "Zn", "Zn", "Zn", "Zn", "Al", "Zr", "Zr", "Zr", "Zr", "Zr", "Zr", "Zr", "Zr", "As", "As", "As", "As", "Al", "As", "Zr", "As", "In", "As", "Zr", "As", "In", "In", "In", "Al", "As", "Al", "Al", "Al", "As", "As", "As", "As", "As", "As", "As", "In", "In", "In", "In", "Al", "As", "Al", "As", "Al", "As", "Al", "As", "As", "As", "As", "As", "In", "In", "In", "In", "Al", "As", "Al", "As", "Al", "As", "Al", "As", "As", "As", "As", "As", "In", "In", "In", "In", "Al", "As", "Al", "As", "Al", "As", "Al", "As", "As", "As", "As", "As", "In", "In", "In", "In", "Al", "Al", "As", "Al", "Al", "As", "As", "As", "In", "In", "In", "As", "Zr", "As", "As", "In", "As", "As", "As", "As", "Zr", "Zr", "Zr", "Zr", "Zr", "Zr", "Zr", "Zr", "Zr", "Zn", "Zn", "Zn", "Zn", "Zn", "Zn", "Zn", "Zn", "Zn", "Zr", "Zr", "Zr", "Zr", "Zr", "Zr", "Zr", "Zr", "Zr", "Zn", "Zn", "Zn", "Zn", "Zn", "Zn", "Zn", "Zn", "Zn", "Zr", "Zr", "Zr", "Zr", "Zr", "Zr", "Zr", "Zr", "Zr", "Zn", "Zn", "Zn", "Zn", "Zn", "Zn", "Zn", "Zn", "Zn", "Zr", "Zr", "Zr", "Zr", "Zr", "Zr", "Zr", "Zr", "Zr"], "cartesian_positions_angstrom": [[-6.24, 8.975, -14.417], [-3.064, 4.961, -14.306], [-2.842, 8.207, -14.444], [-10.0, 5.939, -14.307], [-6.71, 5.323, -14.33], [-9.529, 9.509, -14.222], [-0.173, 4.396, -14.182], [0.399, 7.128, -14.143], [-0.806, 0.606, -14.171], [-1.882, 2.777, -12.927], [-8.07, 7.468, -12.946], [0.929, 2.199, -12.682], [-4.828, 6.871, -12.923], [-4.853, 3.605, -12.796], [-7.709, 10.63, -12.287], [-8.606, 4.076, -12.346], [1.758, 5.204, -12.147], [-1.497, 5.655, -11.901], [-9.923, 6.297, -11.55], [-2.681, 8.082, -11.765], [-3.604, 1.591, -11.372], [-6.452, 8.428, -11.05], [-6.711, 5.855, -10.896], [-4.295, 5.243, -10.754], [-1.228, 1.969, -10.183], [-9.088, 11.092, -9.884], [-10.668, 8.806, -9.828], [-0.626, 4.57, -9.42], [-4.328, 7.63, -9.624], [-7.903, 4.442, -9.238], [-5.524, 2.917, -9.308], [-3.039, 3.853, -8.46], [-6.569, 9.867, -8.601], [-4.117, 5.907, -7.116], [-10.352, 7.391, -7.48], [-0.06, 5.854, -7.324], [-8.272, 11.791, -7.383], [-8.238, 5.964, -7.287], [-6.128, 7.284, -7.34], [-2.116, 7.261, -7.241], [-2.103, 1.349, -7.39], [-8.311, 4.554, -5.194], [-4.156, 4.554, -5.194], [-8.311, 10.455, -5.194], [0.0, 4.554, -5.194], [-6.233, 8.852, -5.194], [-6.233, 2.951, -5.194], [2.078, 2.951, -5.194], [-2.078, 2.951, -5.194], [-8.311, 5.901, -3.117], [-6.233, 7.249, -3.117], [-4.156, 5.901, -3.117], [-2.078, 7.249, -3.117], [4.156, 5.901, -3.117], [-10.389, 7.249, -3.117], [0.0, 5.901, -3.117], [-2.078, 1.348, -3.117], [-8.311, 4.554, -1.039], [-4.156, 4.554, -1.039], [-8.311, 10.455, -1.039], [0.0, 4.554, -1.039], [-6.233, 8.852, -1.039], [-6.233, 2.951, -1.039], [2.078, 2.951, -1.039], [-2.078, 2.951, -1.039], [-8.311, 5.901, 1.039], [-6.233, 7.249, 1.039], [-4.156, 5.901, 1.039], [-2.078, 7.249, 1.039], [4.156, 5.901, 1.039], [-10.389, 7.249, 1.039], [0.0, 5.901, 1.039], [-2.078, 1.348, 1.039], [-8.311, 4.554, 3.117], [-4.156, 4.554, 3.117], [-8.311, 10.455, 3.117], [0.0, 4.554, 3.117], [-6.233, 8.852, 3.117], [-6.233, 2.951, 3.117], [2.078, 2.951, 3.117], [-2.078, 2.951, 3.117], [-8.311, 5.901, 5.194], [-6.233, 7.249, 5.194], [-4.156, 5.901, 5.194], [-2.078, 7.249, 5.194], [4.156, 5.901, 5.194], [-10.389, 7.249, 5.194], [0.0, 5.901, 5.194], [-2.078, 1.348, 5.194], [-8.343, 4.436, 7.131], [-0.031, 4.566, 7.296], [-4.146, 4.594, 7.332], [-8.296, 10.502, 7.32], [-2.099, 2.947, 7.264], [-10.394, 8.905, 7.283], [-2.033, 8.834, 7.275], [-6.306, 8.789, 7.309], [-8.396, 5.831, 9.117], [-0.032, 5.868, 9.418], [-2.085, 1.288, 9.322], [-8.22, 11.86, 9.426], [-4.111, 5.966, 9.44], [-6.308, 7.148, 9.416], [-2.038, 7.34, 9.432], [-10.316, 7.388, 9.43], [-5.196, 9.977, 10.93], [-6.423, 3.505, 11.136], [-2.209, 3.102, 11.171], [-0.087, 4.565, 11.567], [-7.627, 8.055, 11.624], [-8.258, 10.588, 11.553], [-4.136, 4.82, 11.662], [1.756, 2.683, 11.85], [-5.31, 8.12, 12.968], [-8.71, 5.964, 12.861], [1.769, 7.093, 13.136], [-1.829, 7.634, 13.187], [2.972, 4.894, 13.951], [-0.303, 5.736, 14.094], [-3.948, 3.161, 14.074], [-6.467, 10.387, 14.087], [-3.346, 9.65, 14.052], [-3.802, 6.269, 14.198], [-0.424, 2.583, 14.168], [-9.998, 7.667, 14.564], [-7.0, 7.048, 14.677], [-2.118, 4.414, 15.748], [-5.556, 4.872, 15.81], [1.688, 7.008, 15.844], [-1.792, 7.771, 15.855], [-12.044, 6.28, 15.882], [1.16, 3.962, 15.904], [-8.241, 9.237, 16.035], [-5.028, 8.504, 16.092], [-8.716, 5.494, 16.13], [-6.438, 10.359, 17.754], [-6.856, 7.032, 17.74], [-7.216, 3.735, 17.703], [2.825, 5.135, 17.747], [-10.054, 7.692, 17.676], [-0.367, 5.79, 17.547], [-0.725, 2.52, 17.56], [-3.651, 6.349, 17.516], [-3.967, 3.093, 17.506], [-8.664, 5.701, 19.37], [-4.954, 8.372, 19.319], [-5.379, 5.084, 19.31], [-11.956, 6.462, 19.376], [-8.252, 8.998, 19.38], [1.485, 7.111, 19.285], [1.02, 3.734, 19.352], [-1.704, 7.681, 19.243], [-2.204, 4.446, 19.24], [-6.397, 10.317, 21.025], [-6.771, 7.042, 21.056], [-7.259, 3.792, 21.031], [2.83, 5.079, 21.036], [-10.042, 7.659, 21.03], [-0.346, 5.715, 20.94], [-0.874, 2.475, 20.996], [-3.525, 6.455, 20.948], [-4.071, 3.147, 20.923], [-8.657, 5.697, 22.698], [-4.936, 8.427, 22.728], [-5.27, 5.083, 22.675], [-11.975, 6.418, 22.676], [-8.24, 9.022, 22.707], [1.403, 7.122, 22.648], [0.97, 3.69, 22.649], [-1.616, 7.727, 22.646], [-2.289, 4.414, 22.652], [-6.383, 10.356, 24.333], [-6.833, 7.036, 24.36], [-7.08, 3.808, 24.371], [2.741, 5.096, 24.332], [-10.095, 7.7, 24.338], [-0.405, 5.664, 24.287], [-0.866, 2.418, 24.426], [-3.498, 6.525, 24.326], [-3.979, 3.064, 24.512]]}}], "notes_on_the_results": {"notes": ["in cells 1, 2, 3 and 4 the two interfaces together are rich in the semiconductor's anions, as the search could choose among a face's endings and add atoms; a real contact with fewer to draw on could have another barrier", "at electron barriers under 0.08 eV the Fermi level is inside r²SCAN's own conduction band, whose electrons may hold the barrier up", "in 3 of its 4 cells the two crystals have mixed, so the interface isn't abrupt: the barrier there is that of the mixed layer found, and not of the contact's own crystal and face, and the interface energy includes the heat of that reaction, as far as this thin cell and short search let it go", "the search could add or remove atoms at the chemical potentials given, as if from a reservoir, and the interface energy includes what that gained; had the two crystals been their only source, with pure elements left over or the alloy's proportions shifted, the same cells would give 0.49 J/m², or less if those elements reacted in turn"]}, "run_times": ["structure search with the learned potential PET-MAD, 5 runs (81 to 182 atoms): 319 to 1,059 s each on 16 vCPUs (AMD EPYC).", "r²SCAN relaxation in our DFT code, 2 runs (81 to 157 atoms): 87 to 212 s each on 16 vCPUs (AMD EPYC).", "r²SCAN single point in our DFT code (81 atoms): 188 s on 16 vCPUs (AMD EPYC).", "r²SCAN single point in our DFT code (157 atoms): 126 s on 16 vCPUs (AMD EPYC).", "r²SCAN relaxation in our DFT code, 2 runs (180 to 182 atoms): 199 to 802 s each on 60 vCPUs (AMD EPYC).", "r²SCAN single point in our DFT code, 2 runs (180 to 182 atoms): 112 to 180 s each on 60 vCPUs (AMD EPYC, Intel Xeon)."]}